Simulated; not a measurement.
{"series": "Ions by the loss of X from SF4X, in the gas", "what_changes": "the ligand X", "about": "These values are gathered from the members' own records, and the series may have further members that aren't given here. A pair of members is compared in the methods that have both. The methods disagree on it if two put it in opposite orders, each by more than any stated margin, and it's otherwise too close to tell if one is within that margin. Signs are counted likewise. A percentage is null where the mean size is within the margin. Agreement between methods doesn't show that they're right.", "quantities": [{"quantity": "the threshold at 0 K of dissociative attachment, with the electron on what is lost, in eV"}, {"quantity": "the threshold at 0 K of dissociative ionisation, in eV", "methods_and_checks": ["A threshold is the least energy that an electron has to bring for the parts at rest, with no barrier or resonance calculated, and a negative one means that the step gives out energy. Single points in PySCF, in a triple-zeta basis with diffuse functions (quadruple zeta for CCSD(T)), on ωB97X-D3(BJ) structures, with a shared spin–orbit shift and, unless the value is vertical, zero-point energy. A member may never have been made. Each ion has the lowest form that any start reached. Other isomers weren't searched for, and may lie lower. The check that follows covers only the members that are marked as within it. On 16 measured thresholds of dissociative ionisation (of halomethanes, three hydrides and three carbonyls), ωB97M-V is off by a mean of 0.25 eV (2.1%), which passes the limit of 3% that was set beforehand, as do its trends."], "members": [{"member": "e⁻ + SF5 → SF4⁺ + F + 2 e⁻ (X = F)", "ωB97M-V": 13.33, "PBE0-D3(BJ)": 13.32, "r²SCAN-D4": 13.45, "B2GP-PLYP-D3(BJ)": 13.33, "CCSD(T)": 13.39}, {"member": "e⁻ + SF4Cl → SF4⁺ + Cl + 2 e⁻ (X = Cl)", "ωB97M-V": 11.9, "PBE0-D3(BJ)": 11.97, "r²SCAN-D4": 12.03, "B2GP-PLYP-D3(BJ)": 11.86, "CCSD(T)": 11.89}, {"member": "e⁻ + SF4Br → SF4⁺ + Br + 2 e⁻ (X = Br)", "note": "One start of SF4Br rearranged or fell apart, and ended 0.6 eV lower in the search's def2-SVP. The values are for the intact form.", "PBE0-D3(BJ)": 11.03, "r²SCAN-D4": 11.13, "B2GP-PLYP-D3(BJ)": 10.94, "CCSD(T)": 10.91}]}, {"quantity": "the threshold at 0 K of dissociative attachment, with the electron on what remains, in eV"}]}